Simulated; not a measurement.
{"formula": "Sc2NbCo5B2", "space_group": "P4/mbm", "property": "relaxed structure and formation energy", "method": {"name": "r²SCAN", "program": "dft", "known_error": "On magnetic metals in our tests, it missed measured formation enthalpies by 0.08 eV per atom and volumes by 2% on average. Its competing phases and elements may have used any of our builds. Put on one zero, their energies agreed within 0.13 meV per atom in nine of ten, but about one magnetic run in fifty ended in another state."}, "notes": ["A learned potential took the relaxation's first steps, and DFT finished it. No distortion of lower symmetry was looked for, except any that an order of spins or orbitals brings, so the crystal may be unstable against one.", "The hull is built from a list of measured and predicted phases of these elements, in the same method. Most of those were relaxed by a learned potential and then loosely by DFT, which in a few left the potential's cell as it was.", "In our tests the cohesive energies of 22 transition metals missed by 0.4 eV per atom on average, and a compound carries its elements' errors in proportion.", "The states at the Fermi level are averaged over about 0.1 eV.", "A label such as Co1 counts that element's sites, in the structure's order.", "Our list of phases has no other structure of this formula, so none was compared.", "r²SCAN puts the magnetic metals Cr, Fe and Co too low in energy beside many of their compounds, so one that has been made can seem unstable, most of all where that element is among its competing phases. In our tests, the formation energies of CoSb, Co₂P, Zr₂Co, HfCo₂, FeGe, FeSi and Cr₃Si lay about 0.1 to 0.2 eV per atom above measured ones, but those of Pt's alloys with Cr or Fe (CrPt₃, FePt, FePt₃ and Fe₃Pt) lay about as far below.", "r²SCAN can give a metal moments that are too large, or that the real one lacks, and can choose the wrong order."], "caution": "Some of these results are doubtful; see the notes after them.", "values": {"formation_energy_eV_per_atom": -0.393, "energy_above_hull_meV_per_atom": 52, "cohesive_energy_eV_per_atom": 5.44, "band_gap_eV": 0.0, "states_at_fermi_level_per_eV_per_atom": 0.33, "unenhanced_sommerfeld_coefficient_mJ_per_K2_per_mol_of_atoms": 0.78, "density_g_per_cm3": 7.07, "volume_Å3_per_atom": 11.73, "magnetic_order": "ferromagnetic", "kind_of_order_is_decided_in_this_method": false, "net_moment_μB_per_formula_unit": 2.14, "dimensions_of_bonding": 3, "is_polar": false, "nearest_neighbours_Å": {"Co–B": 2.08, "Nb–Co": 2.57, "Sc–B": 2.59}, "neighbours": {"Sc": "3 B (1 at 2.59 and 2 at 2.66 Å), 10 Co (2 at 2.66, 4 at 2.75 and 4 at 2.77 Å), 2 Sc at 2.97 Å and 2 Nb at 3.28 Å", "Nb": "8 Co at 2.57 Å, 2 Nb at 2.97 Å and 4 Sc at 3.28 Å", "Co1": "4 B at 2.10 Å, 4 Co at 2.52 Å and 4 Sc at 2.66 Å", "Co2": "2 B at 2.08 Å (91° apart), 2 Co at 2.52 and 2.59 Å, 2 Nb at 2.57 Å and 4 Sc (2 at 2.75 and 2 at 2.77 Å)", "B": "6 Co (4 at 2.08 and 2 at 2.10 Å) and 3 Sc (1 at 2.59 and 2 at 2.66 Å)"}, "lowest_mixture_of_other_formulas": [{"formula": "ScCo2", "space_group": "Fd-3m", "share_of_atoms": 0.5, "formation_energy_eV_per_atom": -0.275, "structure_is_from": "the Materials Project"}, {"formula": "ScNbB4", "space_group": "P6/mmm", "share_of_atoms": 0.2, "formation_energy_eV_per_atom": -0.97, "structure_is_from": "our own calculations"}, {"formula": "Co", "share_of_atoms": 0.167}, {"formula": "NbB", "space_group": "Cmcm", "share_of_atoms": 0.133, "formation_energy_eV_per_atom": -0.851, "structure_is_from": "the Materials Project"}], "energy_above_that_mixture_meV_per_atom": 52}, "structure": {"cell": {"a": 8.892, "c": 2.966}, "sites": [["Sc", "4g", 0.1753, 0.6753, 0], ["Nb", "2a", 0, 0, 0], ["Co", "2c", 0, 0.5, 0.5], ["Co", "8j", 0.0686, 0.2255, 0.5], ["B", "4g", 0.3816, 0.8816, 0]], "relaxed_in": "r²SCAN", "before_relaxation": {"source": "a calculated one from the Alexandria database", "space_group": "P4/mbm", "cell": {"a": 8.77, "c": 3.072}, "sites": [["Sc", "4g", 0.1742, 0.6742, 0], ["Nb", "2a", 0, 0, 0], ["Co", "2c", 0, 0.5, 0.5], ["Co", "8j", 0.0701, 0.2244, 0.5], ["B", "4g", 0.3812, 0.8812, 0]]}}, "notes_on_the_results": {"notes": ["The formation energy is relative to hcp Sc (ferromagnetic in r²SCAN, unlike the real metal; the moments lower that metal by about 40 meV per Sc atom), bcc Nb, ferromagnetic fcc Co (lower in r²SCAN than its usual form) and α-rhombohedral B.", "The magnetic order is undecided, since the lowest states are too close to rank with confidence."]}, "run_times": {"relaxation_and_ground_state": ["The learned potential PET-OMat, first guess at the structure, which DFT may not use (20 atoms): 9 s on 4 vCPUs (AMD EPYC).", "r²SCAN single point, 4 runs (20 atoms): from 11 s (144 k-points, light settings) to 23 s (144 k-points, spin-polarised, light settings) on 4 vCPUs (AMD EPYC), summing to 71 s.", "r²SCAN single point, 76 runs (spin-polarised): from 11 s (20 atoms, 144 k-points, light settings) to 2.0 min (20 atoms, 352 k-points) on 16 vCPUs (AMD EPYC), summing to 44 min.", "r²SCAN relaxation, 7 runs (20 atoms): from 15 s (162 k-points, 7 steps) to 2.6 min (352 k-points, spin-polarised, 5 steps) on 16 vCPUs (AMD EPYC), summing to 7.3 min.", "r²SCAN single point, 5 runs (spin-polarised, light settings): from 42 s (40 atoms, 72 k-points) to 6.3 min (20 atoms, 144 k-points) on 16 vCPUs (AMD EPYC), summing to 12 min.", "r²SCAN relaxation, 2 runs (40 atoms, 90 k-points, spin-polarised, 6 steps): 11 to 13 min each on 16 vCPUs (AMD EPYC).", "r²SCAN single point with band energies (20 atoms, 352 k-points, bands at 106 k-points, spin-polarised): 42 s on 16 vCPUs (AMD EPYC).", "Together these used 24 vCPU-hours."]}}